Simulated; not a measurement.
{"series": "Ions by the loss of CO from Ru(Me-amd)ₙ(CO), in the gas", "what_changes": "the number of Me-amd ligands, n", "about": "These values are gathered from the members' own records, and the series may have further members that aren't given here. A pair of members is compared in the methods that have both. The methods disagree on it if two put it in opposite orders, each by more than any stated margin, and it's otherwise too close to tell if one is within that margin. Signs are counted likewise. A percentage is null where the mean size is within the margin. Agreement between methods doesn't show that they're right.", "quantities": [{"quantity": "the threshold at 0 K of dissociative ionisation, in eV", "methods_and_checks": ["A threshold is the least energy that an electron has to bring for the parts at rest, with no barrier or resonance calculated, and a negative one means that the step gives out energy. Single points in PySCF, in a triple-zeta basis with diffuse functions (quadruple zeta for CCSD(T)), on ωB97X-D3(BJ) structures, with a shared spin–orbit shift and, unless the value is vertical, zero-point energy. A member may never have been made. Each ion has the lowest form that any start reached. Other isomers weren't searched for, and may lie lower. The check that follows covers only the members that are marked as within it. On 16 measured thresholds of dissociative ionisation (of halomethanes, three hydrides and three carbonyls), ωB97M-V is off by a mean of 0.25 eV (2.1%), which passes the limit of 3% that was set beforehand, as do its trends."], "members": [{"member": "e⁻ + Ru(CO) → Ru⁺ + CO + 2 e⁻", "note": "CCSD(T) is unsure, since its triples move it by 0.65 eV for this value. One determinant may give only part of the spin–orbit lowering of the free Ru⁺, so thresholds that produce it may be too high.", "ωB97M-V": 8.79, "PBE0-D3(BJ)": 9.43, "r²SCAN-D4": 9.93, "B2GP-PLYP-D3(BJ)": 9.32, "CCSD(T)": 9.14}, {"member": "e⁻ + Ru(Me-amd)(CO) → Ru(Me-amd)⁺ + CO + 2 e⁻", "note": "ωB97M-V lies 0.30 eV outside the other functionals' range for this value, so the main value is unsure. In smaller compounds of transition metals where it did so, CCSD(T) usually lay towards the others.", "ωB97M-V": 8.1, "PBE0-D3(BJ)": 8.41, "r²SCAN-D4": 8.65, "B2GP-PLYP-D3(BJ)": 8.54}, {"member": "e⁻ + Ru(Me-amd)2(CO) → Ru(Me-amd)2⁺ + CO + 2 e⁻", "note": "The methods disagree on the spin of Ru(Me-amd)2⁺: the quartet is lower in PBE0-D3(BJ) and r²SCAN-D4, by up to 0.07 eV. The relaxed Ru(Me-amd)2⁺ is taken as the doublet in every method.", "ωB97M-V": 7.68, "PBE0-D3(BJ)": 7.89, "r²SCAN-D4": 8.08, "B2GP-PLYP-D3(BJ)": 7.99}], "agreement": {"margin": 0.05, "all methods": {"on_each_member's_sign": {"agree": 3, "disagree": 0}, "on_each_pair's_order": {"agree": 3, "disagree": 0}}, "PBE0-D3(BJ) against ωB97M-V": {"on_each_member's_sign": {"agree": 3, "disagree": 0}, "on_each_pair's_order": {"agree": 3, "disagree": 0}, "mean_difference": 0.387, "mean_absolute_difference_as_percent_of_the_mean_size": 4.7, "mean_absolute_difference_in_changes_between_members_as_percent_of_their_mean_size": 38.7}, "r²SCAN-D4 against ωB97M-V": {"on_each_member's_sign": {"agree": 3, "disagree": 0}, "on_each_pair's_order": {"agree": 3, "disagree": 0}, "mean_difference": 0.697, "mean_absolute_difference_as_percent_of_the_mean_size": 8.5, "mean_absolute_difference_in_changes_between_members_as_percent_of_their_mean_size": 66.7}, "B2GP-PLYP-D3(BJ) against ωB97M-V": {"on_each_member's_sign": {"agree": 3, "disagree": 0}, "on_each_pair's_order": {"agree": 3, "disagree": 0}, "mean_difference": 0.427, "mean_absolute_difference_as_percent_of_the_mean_size": 5.2, "mean_absolute_difference_in_changes_between_members_as_percent_of_their_mean_size": 19.8}}}, {"quantity": "the threshold at 0 K of dissociative attachment, with the electron on what remains, in eV", "methods_and_checks": ["A threshold is the least energy that an electron has to bring for the parts at rest, with no barrier or resonance calculated, and a negative one means that the step gives out energy. Single points in PySCF, in a triple-zeta basis with diffuse functions (quadruple zeta for CCSD(T)), on ωB97X-D3(BJ) structures, with a shared spin–orbit shift and, unless the value is vertical, zero-point energy. A member may never have been made. Each ion has the lowest form that any start reached. Other isomers weren't searched for, and may lie lower. Thresholds of attachment aren't checked against measurements."], "members": [{"member": "e⁻ + Ru(CO) → Ru⁻ + CO", "note": "One determinant may give only part of the spin–orbit lowering of the free Ru⁻, so thresholds that produce it may be too high.", "ωB97M-V": 0.96, "PBE0-D3(BJ)": 1.34, "r²SCAN-D4": 1.58, "B2GP-PLYP-D3(BJ)": 1.31, "CCSD(T)": 0.89}, {"member": "e⁻ + Ru(Me-amd)(CO) → Ru(Me-amd)⁻ + CO", "note": "ωB97M-V lies 0.33 eV outside the other functionals' range for this value, so the main value is unsure. In smaller compounds of transition metals where it did so, CCSD(T) usually lay towards the others.", "ωB97M-V": 1.9, "PBE0-D3(BJ)": 2.23, "r²SCAN-D4": 2.36, "B2GP-PLYP-D3(BJ)": 2.29}, {"member": "e⁻ + Ru(Me-amd)2(CO) → Ru(Me-amd)2⁻ + CO", "note": "ωB97M-V lies 0.37 eV outside the other functionals' range for this value, so the main value is unsure. In smaller compounds of transition metals where it did so, CCSD(T) usually lay towards the others. The double hybrid lies 0.62 eV outside the other functionals' range for this value. Either side may be wrong, as where one determinant describes a species badly. Its own record has more doubts.", "ωB97M-V": 1.27, "PBE0-D3(BJ)": 1.64, "r²SCAN-D4": 1.8, "B2GP-PLYP-D3(BJ)": 2.42}], "agreement": {"margin": 0.05, "all methods": {"on_each_member's_sign": {"agree": 3, "disagree": 0}, "on_each_pair's_order": {"agree": 2, "disagree": 1}}, "PBE0-D3(BJ) against ωB97M-V": {"on_each_member's_sign": {"agree": 3, "disagree": 0}, "on_each_pair's_order": {"agree": 3, "disagree": 0}, "mean_difference": 0.36, "mean_absolute_difference_as_percent_of_the_mean_size": 26.2, "mean_absolute_difference_in_changes_between_members_as_percent_of_their_mean_size": 5.3}, "r²SCAN-D4 against ωB97M-V": {"on_each_member's_sign": {"agree": 3, "disagree": 0}, "on_each_pair's_order": {"agree": 3, "disagree": 0}, "mean_difference": 0.537, "mean_absolute_difference_as_percent_of_the_mean_size": 39.0, "mean_absolute_difference_in_changes_between_members_as_percent_of_their_mean_size": 17.0}, "B2GP-PLYP-D3(BJ) against ωB97M-V": {"on_each_member's_sign": {"agree": 3, "disagree": 0}, "on_each_pair's_order": {"agree": 2, "disagree": 1}, "mean_difference": 0.63, "mean_absolute_difference_as_percent_of_the_mean_size": 45.8, "mean_absolute_difference_in_changes_between_members_as_percent_of_their_mean_size": 85.1}}}]}